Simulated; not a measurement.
{"formula": "ScTiCoRu", "space_group": "P4mm", "property": "Mössbauer parameters", "of": {"nucleus": "99Ru"}, "method": {"name": "r²SCAN", "program": "dft", "known_error": "In our tests its isomer shifts missed 11 measured ones by 0.06 mm/s on average, of a range of 1.9."}, "notes": ["The parameters are for atoms at rest. Velocities are for the γ ray of 89.4 keV. The coupling is eQVzz, for the excited level's tabulated quadrupole moment Q of +231 mb (Stone, IAEA, INDC(NDS)-0833, 2021).", "The hyperfine field rests on the calculated magnetic order, leaves out its orbital and dipolar parts, which can be as large, and isn't given as a value. In our tests on two oxides, with parallel spins, it was 0.9 and 2.9 times the measured one.", "The isomer shift is against Ru metal, from the density at the nucleus by a straight line that is fitted to the measured shifts of 11 sites. Four of those are complex ions, which we calculated in salts of our own choice. We haven't compared this nucleus's calculated couplings with measured ones.", "The gradients are those of the magnetic state, whose order, uneven filling of the orbitals or slight distortion can give a site a gradient or an asymmetry that the structure's symmetry forbids.", "The remaining notes are on the crystal's structure and ground state.", "r²SCAN puts the magnetic metals Cr, Fe and Co too low in energy beside many of their compounds, so one that has been made can seem unstable, most of all where that element is among its competing phases.", "r²SCAN can give a metal moments that are too large, or that the real one lacks, and can choose the wrong order."], "caution": "The crystal's structure or ground state is in some doubt; see the notes after the results.", "values": {"sites": {"Ru": {"isomer_shift_mm_per_s": 0.02, "quadrupole_coupling_mm_per_s": 0.21, "Vzz_1e21_V_per_m2": 2.67, "asymmetry": 0, "Vzz_axis": "along c (towards a neighbouring Co)", "contact_hyperfine_field_T": null}}}, "structure": {"cell": {"a": 3.104, "c": 6.184}, "sites": [["Sc", "1a", 0, 0, 0], ["Ti", "1a", 0, 0, 0.4946], ["Co", "1b", 0.5, 0.5, 0.263], ["Ru", "1b", 0.5, 0.5, 0.7264]], "relaxed_in": "r²SCAN", "starting_structure": "a calculated one from the Alexandria database"}, "ground_state": {"method": "r²SCAN", "program": "dft", "energy_above_hull_meV_per_atom": 15, "magnetic_order": "antiferromagnetic", "kind_of_order_is_decided_in_this_method": false}, "notes_on_the_results": {"notes": ["At Ru the calculation gives a contact hyperfine field of size 0.4 T.", "By Löwdin's projections, Ru's d orbitals hold 7.51 electrons, and dxy + dx²−y² − (dxz + dyz)/2 − dz² is −0.01, with z along the axis of Vzz. These counts move charge from anions to cations, so they compare only between sites with like neighbours, and to about 0.03 electron. A positive imbalance makes Vzz more positive, but uneven p orbitals, which aren't counted, often outweigh it.", "The remaining notes are on the crystal's structure and ground state.", "The magnetic order is undecided, since the lowest states are too close to rank with confidence."]}, "run_times": {"this_property": ["r²SCAN single point with electric field gradients, 2 runs (8 atoms, spin-polarised): 76 s (1,600 k-points) and 88 s (3,380 k-points) on 16 vCPUs (AMD EPYC).", "r²SCAN single point (8 atoms, 1,800 k-points, spin-polarised): 49 s on 16 vCPUs (AMD EPYC).", "Together these used 57 vCPU-minutes."]}}